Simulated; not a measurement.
{"formula": "Cs3PrEr2Te6", "space_group": "C2/m", "property": "relaxed structure and formation energy", "method": {"name": "r²SCAN+rVV10", "program": "our DFT code"}, "notes": ["A learned potential took the relaxation's first steps, and DFT finished it. No distortion of lower symmetry was looked for, except any that an order of spins or orbitals brings, so the crystal may be unstable against one.", "The values with spin–orbit coupling rest on a further run, with no atom moved. All the others leave it out. In our tests on six compounds, our DFT code and VASP differed by 0.01 eV per atom on average in the coupling's effect on the formation energy.", "The hull is built from a list of measured and predicted phases of these elements, in the same method. Most of those were relaxed by a learned potential and then loosely by DFT, which in a few left the potential's cell as it was.", "A label such as Cs1 counts that element's sites, in the structure's order.", "The formation energy is relative to bcc Cs, double hcp Pr, hcp Er (taken without spin, though weak 5d moments would lower that metal by about 20 meV per atom in r²SCAN with 4f frozen) and trigonal Te.", "Our list of phases has no other structure of this formula, so none was compared.", "Pr and Er are calculated as trivalent, with their 4f electrons held in the core, so those moments and levels are left out. Their PAW files are pslibrary's, regenerated with an added f projector that was set by agreement with VASP.", "Holding 4f in the core leaves false steps in formation energy from one lanthanide to the next. The energy above the hull mostly cancels these steps. A frozen 4f shell overstates the lanthanides' contraction. In our r²SCAN tests against measured cells, insulators' volumes were typically 2% too large with Pr or Nd and 1 to 2% too small with Dy to Tm, against 0.5% too large with Y, La or Lu.", "The gap in r²SCAN+rVV10 is typically 20 to 30% too narrow, by our tests.", "With spin–orbit coupling a gap in r²SCAN+rVV10 is usually too narrow, so it needn't be nearer the real one than the gap without.", "Its values with spin–orbit coupling are our DFT code's without it, plus the changes that VASP finds in r²SCAN, since our DFT code can't add it with our PAW files that hold 4f electrons in the core."], "structure": {"cell": {"a": 7.839, "b": 13.576, "c": 9.238, "beta": 106.44}, "sites": [["Cs", "2a", 0, 0, 0], ["Cs", "4g", 0, 0.3377, 0], ["Pr", "2d", 0, 0.5, 0.5], ["Er", "4h", 0, 0.1671, 0.5], ["Te", "4i", 0.2186, 0, 0.691], ["Te", "8j", 0.2369, 0.3275, 0.6931]], "relaxed_in": "r²SCAN+rVV10", "before_relaxation": {"source": "a calculated one from the Alexandria database", "space_group": "C2/m", "cell": {"a": 7.947, "b": 13.762, "c": 9.313, "beta": 106.55}, "sites": [["Cs", "2a", 0, 0, 0], ["Cs", "4g", 0, 0.3363, 0], ["Pr", "2d", 0, 0.5, 0.5], ["Er", "4h", 0, 0.167, 0.5], ["Te", "4i", 0.219, 0, 0.6898], ["Te", "8j", 0.2359, 0.3279, 0.691]]}}, "values": {"formation_energy_eV_per_atom": -1.652, "energy_above_hull_meV_per_atom": 4, "band_gap_eV": 1.52, "gap_is_direct": false, "least_direct_gap_eV": 2.08, "density_g_per_cm3": 5.78, "volume_Å3_per_atom": 39.29, "magnetic_order_without_4f_moments": "none", "formation_energy_with_spin_orbit_eV_per_atom": -1.639, "band_gap_with_spin_orbit_eV": 1.22, "least_direct_gap_with_spin_orbit_eV": 1.95, "dimensions_of_bonding": 3, "is_polar": false, "nearest_neighbours_Å": {"Er–Te": 3.08, "Pr–Te": 3.19, "Cs–Te": 3.72}, "neighbours": {"Cs1": "6 Te (2 at 3.72 and 4 at 3.80 Å)", "Cs2": "6 Te (2 at 3.74, 2 at 3.78 and 2 at 3.81 Å)", "Pr": "6 Te (2 at 3.19 and 4 at 3.20 Å) [PrTe₆ octahedron, angles 86 to 94°]", "Er": "6 Te (4 at 3.08 and 2 at 3.09 Å) [ErTe₆ octahedron, angles 85 to 92°]", "Te1": "2 Er at 3.08 Å, 1 Pr at 3.19 Å and 3 Cs (1 at 3.72 and 2 at 3.78 Å)", "Te2": "2 Er at 3.08 and 3.09 Å, 1 Pr at 3.20 Å and 3 Cs (1 at 3.74, 1 at 3.80 and 1 at 3.81 Å)"}, "lowest_mixture_of_other_formulas": [{"formula": "CsErTe2", "space_group": "R-3m", "share_of_atoms": 0.667, "formation_energy_eV_per_atom": -1.641, "structure_is_by_analogy": true}, {"formula": "CsPrTe2", "space_group": "P6_3/mmc", "share_of_atoms": 0.333, "formation_energy_eV_per_atom": -1.688, "structure_is_by_analogy": true}], "energy_above_that_mixture_meV_per_atom": 4}, "notes_on_the_results": {"notes": ["Through its 6 Te, Pr shares edges with 6 Er. Through its 6 Te, Er shares edges with 3 Pr and 3 Er. That count leaves out Cs.", "No moments survive from a start with parallel spins.", "The band gap is indirect, from Γ to the zone-boundary point k = (0, 1, 0). The least direct gap lies at a point near k = (0.5, 0.32, −0.46). Here k is in the reciprocal axes of the conventional cell.", "In VASP's r²SCAN, the gap with spin–orbit coupling is 1.26 eV, against 1.56 eV without it. Its band edges weren't searched for again with spin–orbit coupling, so its gap with that may be too wide."], "on_the_method": {"known_error": "On compounds with a large volume per atom in our tests, it missed measured formation enthalpies by 0.06 eV per atom and volumes by 1.7% on average. Its competing phases and elements may have used any of our builds. Put on one zero, their energies agreed within 0.13 meV per atom in nine of ten, but about one magnetic run in fifty ended in another state."}}, "run_times": {"relaxation_and_ground_state": ["The learned potential PET-OMat, first guess at the structure, which DFT may not use (12 atoms): 5 s on 4 vCPUs (AMD EPYC).", "Our DFT code, r²SCAN+rVV10 single point (12 atoms, 3×3×3 k-mesh, spin-polarised): 32 s on 4 vCPUs (Intel Xeon).", "Our DFT code, r²SCAN+rVV10 relaxation, 2 runs (12 atoms): 8 s (3×3×3 k-mesh, 6 steps) and 13 s (100 k-points, 2 steps) on 16 vCPUs.", "Our DFT code, r²SCAN+rVV10 single point with band energies, 3 runs (12 atoms, 3×3×3 k-mesh): from 7 s (bands at 45 k-points) to 15 s (bands at 65 k-points) on 16 vCPUs, summing to 36 s.", "Our DFT code, r²SCAN+rVV10 single point with band energies (12 atoms, 3×3×3 k-mesh, bands at 15 k-points): 30 s on 4 vCPUs (Intel Xeon)."]}}